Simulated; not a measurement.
{"formula": "CsBa2VCl8", "space_group": "P2/m", "property": "magnetic ground state among collinear orders", "method": {"name": "r²SCAN+U+rVV10 (U = 1 eV on V)", "program": "dft", "known_error": "On oxides and halides with a U in our tests, it told rightly whether a magnet has a net moment or is an antiferromagnet in 158 of 184, missed measured ordered moments by 0.3 μB on average, and gave an order to 10 of 11 that really have none. Its competing phases and elements may have used any of our builds. Put on one zero, their energies agreed within 0.13 meV per atom in nine of ten, but about one magnetic run in fifty ended in another state."}, "notes": ["The moments are spins alone, and a site's is that within a sphere whose radius is about 0.4 of its atom's shortest bond.", "In our tests on five chlorides and bromides, the gap in r²SCAN with a U was up to 1.5 eV too narrow."], "caution": "Some of these results are doubtful; see the notes after them.", "values": {"magnetic_order": "ferromagnetic", "kind_of_order_is_decided_in_this_method": false, "net_moment_μB_per_formula_unit": 2.0, "magnetisation_T": 0.063, "site_moments_μB": {"V": 1.74}, "list_of_orders": [{"order": "spins opposed in all of the V–V pairs at 6.61 Å, none at 6.74 Å and none at 8.90 Å", "energy_meV_per_magnetic_atom": -0.2}, {"order": "spins opposed in all of the V–V pairs at 6.61 Å, none at 6.74 Å and all at 8.90 Å", "energy_meV_per_magnetic_atom": -0.2}, {"order": "spins opposed in all of the V–V pairs at 6.61 Å, all at 6.74 Å and none at 8.90 Å", "energy_meV_per_magnetic_atom": -0.2}, {"order": "spins opposed in all of the V–V pairs at 6.61 Å, all at 6.74 Å and all at 8.90 Å", "energy_meV_per_magnetic_atom": -0.2}, {"order": "parallel spins", "energy_meV_per_magnetic_atom": 0}]}, "structure": {"cell": {"a": 6.744, "b": 6.605, "c": 8.902, "beta": 111.77}, "sites": [["Cs", "1a", 0, 0, 0], ["Ba", "2n", 0.426, 0.5, 0.7218], ["V", "1g", 0.5, 0, 0.5], ["Cl", "2m", 0.431, 0, 0.7494], ["Cl", "2n", 0.2169, 0.5, 0.9573], ["Cl", "4o", 0.234, 0.2514, 0.3892]], "relaxed_in": "r²SCAN+U+rVV10 (U = 1 eV on V)", "starting_structure": "a calculated one from the Alexandria database"}, "ground_state": {"method": "r²SCAN+U+rVV10", "program": "dft", "energy_above_hull_meV_per_atom": 64}, "notes_on_the_results": {"notes": ["By their coarse meshes of k-points, the list's energies can be several meV off.", "The lowest orders that were compared lie within 1 meV per magnetic atom of each other, so in this method the crystal would order only below about 10 K, if at all, unless other pairs of spins couple more strongly.", "The magnetic order is undecided, since the lowest states are too close to rank with confidence. One of them has opposed spins and no net moment, and the values are for another.", "No state is clearly lower than this one, of those found from 13 collinear starts. The list's distances and energies, per V, are from rougher runs with fewer k-points, on the structure relaxed from parallel spins. With the full k-points, and relaxed only where that promised a gain, the best other state lies 0.2 meV per V lower. That is so slight that parallel spins are shown by convention. The gap depends on the order: in r²SCAN+U+rVV10 and on the same k-points, another state, with opposed spins and no net moment, has a gap that is 0.10 eV wider. In the rougher runs, an opposed order at −0.2 meV per V has a gap in r²SCAN+U+rVV10 that is 0.16 eV wider than parallel spins'. The list leaves out further states, from 0.0 up.", "The electrons with a U may settle in several states, and this is the lowest that a search found in this cell."]}}